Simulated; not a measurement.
{"formula": "CoIr7", "space_group": "Fm-3m", "property": "relaxed structure and formation energy", "method": {"name": "r²SCAN", "program": "dft", "known_error": "On magnetic metals in our tests, it missed measured formation enthalpies by 0.08 eV per atom and volumes by 2% on average. Its competing phases and elements may have used one too. Put on one zero, their energies agreed within 0.13 meV per atom in nine of ten, but about one magnetic run in fifty ended in another state."}, "notes": ["A learned potential took the relaxation's first steps, and DFT finished it. No distortion of lower symmetry was looked for, except any that an order of spins or orbitals brings, so the crystal may be unstable against one.", "The values with spin–orbit coupling rest on a further run, with no atom moved and the spins started along c. All the others leave it out.", "The hull is built from a list of measured and predicted phases of these elements, in the same method. Most of those were relaxed by a learned potential and then loosely by DFT, which in a few left the potential's cell as it was.", "In our tests the cohesive energies of 22 transition metals missed by 0.4 eV per atom on average, and a compound carries its elements' errors in proportion.", "The states at the Fermi level are averaged over about 0.1 eV.", "A label such as Ir1 counts that element's sites, in the structure's order.", "The formation energy is relative to ferromagnetic fcc Co (lower in r²SCAN than its usual form) and fcc Ir.", "Our list of phases has no other structure of this formula, so none was compared.", "r²SCAN puts the magnetic metals Cr, Fe and Co too low in energy beside many of their compounds, so one that has been made can seem unstable, most of all where that element is among its competing phases. In our tests, the formation energies of CoSb, Co₂P, Zr₂Co, HfCo₂, FeGe, FeSi and Cr₃Si lay about 0.1 to 0.2 eV per atom above measured ones, but those of Pt's alloys with Cr or Fe (CrPt₃, FePt, FePt₃ and Fe₃Pt) lay about as far below.", "r²SCAN can give a metal moments that are too large, or that the real one lacks, and can choose the wrong order."], "caution": "Some of these results are doubtful; see the notes after them.", "structure": {"cell": {"a": 7.643}, "sites": [["Co", "4a", 0, 0, 0], ["Ir", "4b", 0.5, 0.5, 0.5], ["Ir", "24d", 0, 0.25, 0.25]], "relaxed_in": "r²SCAN", "before_relaxation": {"source": "a calculated one from the Alexandria database", "space_group": "Fm-3m", "cell": {"a": 7.687}, "sites": [["Co", "4a", 0, 0, 0], ["Ir", "4b", 0.5, 0.5, 0.5], ["Ir", "24d", 0, 0.25, 0.25]]}}, "values": {"formation_energy_eV_per_atom": 0.001, "energy_above_hull_meV_per_atom": 1, "cohesive_energy_eV_per_atom": 6.82, "band_gap_eV": 0.0, "states_at_fermi_level_per_eV_per_atom": 0.76, "unenhanced_sommerfeld_coefficient_mJ_per_K2_per_mol_of_atoms": 1.79, "density_g_per_cm3": 20.9, "volume_Å3_per_atom": 13.95, "magnetic_order": "ferromagnetic", "kind_of_order_is_decided_in_this_method": false, "net_moment_μB_per_formula_unit": 3.36, "formation_energy_with_spin_orbit_eV_per_atom": -0.007, "band_gap_with_spin_orbit_eV": 0.0, "states_at_fermi_level_with_spin_orbit_per_eV_per_atom": 0.76, "dimensions_of_bonding": 3, "is_polar": false, "nearest_neighbours_Å": {"Co–Ir": 2.7, "Ir–Ir": 2.7}, "neighbours": {"Co": "12 Ir at 2.70 Å [cuboctahedron]", "Ir1": "12 Ir at 2.70 Å [cuboctahedron]", "Ir2": "2 Co at 2.70 Å and 10 Ir at 2.70 Å [cuboctahedron]"}, "lowest_mixture_of_other_formulas": [{"formula": "Ir", "share_of_atoms": 0.875}, {"formula": "Co", "share_of_atoms": 0.125}], "energy_above_that_mixture_meV_per_atom": 1}, "notes_on_the_results": {"notes": ["The relaxed crystal is itself among the listed phases, one from Alexandria.", "The magnetic order is undecided, since the lowest states are too close to rank with confidence."]}, "run_times": {"relaxation_and_ground_state": ["The learned potential PET-OMat, first guess at the structure, which DFT may not use (8 atoms): 11 s on 4 vCPUs (AMD EPYC).", "r²SCAN single point, 6 runs: from 5 s (8 atoms, 432 k-points, light settings) to 23 s (16 atoms, 216 k-points, spin-polarised, light settings) on 4 vCPUs, summing to 65 s.", "r²SCAN single point, 2 runs (16 atoms, spin-polarised): 11 s (256 k-points, light settings) and 25 s (392 k-points) on 16 vCPUs (AMD EPYC).", "r²SCAN relaxation (8 atoms, 7×7×7 k-mesh, spin-polarised, 4 steps): 11 s on 4 vCPUs (AMD EPYC).", "r²SCAN relaxation (16 atoms, 245 k-points, spin-polarised, 4 steps): 15 s on 16 vCPUs (AMD EPYC).", "r²SCAN relaxation (16 atoms, 245 k-points, spin-polarised, 4 steps): 2.1 min on 16 vCPUs (AMD EPYC).", "r²SCAN single point, 2 runs (16 atoms, 392 k-points, spin-polarised): 94 s to 2.8 min each on 16 vCPUs.", "r²SCAN single point with band energies (8 atoms, 9×9×9 k-mesh, bands at 72 k-points, spin-polarised): 30 s on 4 vCPUs (Intel Xeon).", "r²SCAN single point with density of states (8 atoms, 6×6×6 k-mesh, 12×12×12 k-mesh for the density of states, spin-polarised): 11 s on 4 vCPUs (AMD EPYC).", "r²SCAN+SOC single point with density of states (8 atoms, 6×6×6 k-mesh, 12×12×12 k-mesh for the density of states): 74 s on 16 vCPUs (AMD EPYC).", "Together these used 2.4 vCPU-hours."]}}